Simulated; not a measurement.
{"formula": "V2Cl3F", "space_group": "C2/m", "property": "magnetocrystalline anisotropy and orbital moments", "method": {"name": "r²SCAN with spin–orbit coupling, in the projected form, by second variation, without the spins' canting", "program": "dft", "known_error": "On insulators with first-row d³ or high-spin d⁵ ions in our tests, it missed the measured anisotropy by up to 0.35 meV per magnetic atom. On eight of those in the DFT code, second variation missed by up to 0.13 meV, which was half of that crystal's measured value, and gave the wrong sign for one with a tiny anisotropy. r²SCAN has no unique form for spins that can tilt. On 60 random magnets with small cells, in the DFT code but with older PAW data and coarser k-meshes, the spin–orbit part in its multicollinear form, which we trust less, differed from the projected form's by a median of 21%, and had the other sign for 6."}, "notes": ["These values belong to the calculated collinear order, which may well not be the real one, and another order would have others.", "In the calculated order, spins are opposed in all of the V1–V2 pairs at 3.35 Å and in all of the V2–V2 pairs at 3.45 Å. An element's sites are numbered as they come in the structure. The real crystal's pattern can be another.", "The anisotropy is for 0 K, and includes the dipolar energy. We haven't tested the orbital moments against measurements.", "The remaining notes are on the crystal's structure and ground state.", "A non-collinear magnetic order, of which none was calculated, may be lower.", "In our tests on five chlorides and bromides, the gap in r²SCAN with a U was up to 1.5 eV too narrow. We have tested no fluoride, whose gap may be several eV too narrow.", "r²SCAN+U+rVV10 can choose the wrong magnetic order, or give one to a crystal that really has none."], "caution": "Some of these results are doubtful; see the notes after them.", "structure": {"cell": {"a": 15.63, "b": 3.519, "c": 11.586, "beta": 127.32}, "sites": [["V", "4i", 0.2303, 0, 0.1116], ["V", "4i", 0.2685, 0, 0.6419], ["Cl", "4i", 0.1097, 0, 0.1838], ["Cl", "4i", 0.3594, 0, 0.524], ["Cl", "4i", 0.3714, 0, 0.0776], ["F", "4i", 0.2043, 0, 0.7553]], "relaxed_in": "r²SCAN+U+rVV10 (U = 1 eV on V)", "starting_structure": "a calculated one from the Alexandria database"}, "values": {"anisotropy_constant_MJ_per_m3": 0.04, "anisotropy_energy_meV_per_magnetic_atom": 0.016, "easy_axis": "[1 0 0.87]", "hard_axis": "[−0.05 0 1]", "direction_is_clear_of_the_known_error": false, "orbital_moments_μB": {"spins along [1 0 0.87]": {"V1": -0.026, "V2": -0.022}, "spins along b": {"V1": -0.021, "V2": -0.023}}}, "ground_state": {"method": "r²SCAN+U+rVV10", "program": "dft", "energy_above_hull_meV_per_atom": 52, "magnetic_order": "antiferromagnetic"}, "notes_on_the_results": {"notes": ["Spin–orbit coupling is added to the collinear state by second variation. In r²SCAN the spin moments within atomic spheres are V1 ±2.24, V2 ±2.17 μB. This calculation leaves out the U, so its moments and gap differ from the ground state's. Without spin–orbit coupling, and on a rough k-mesh, the gap is about 2.4 eV.", "The easiest direction comes out as [1 0 0.87]. Spins along b cost 0.0157 meV per magnetic atom more, and along [−0.05 0 1], the hardest, 0.0500. The barrier between the first two is K = 0.0397 MJ/m³, to within about 0.0062 from the k-points and their smearing. K is less than semilocal functionals usually miss by in an insulator, so which direction is easier isn't settled.", "In meV per magnetic atom, the energy along b less that along [1 0 0.87] is made of +0.0254 from spin–orbit coupling in second variation and −0.0097 from the dipolar fields between the atoms (without a sample's shape). Half the change in each element's spin–orbit energy is V +0.0237, Cl +0.0009, F +0.0009. That splits what two elements cause together equally between them, and would add up to the first part if second order were exact.", "Orbital moments are means over a site's atoms, projected on orthogonalised (Löwdin) atomic orbitals, in second variation, and positive where parallel to the atom's spin.", "The dipolar part is summed over the spin density of the run without spin–orbit coupling. It leaves out each atom's field on itself, taking an atom to be all the points that lie nearest to it. With touching spheres as the atoms, it would be −0.0063 meV per magnetic atom, in place of −0.0097.", "In its projected form, r²SCAN sees the spin density only along the direction that is being tested, so a tilt of the spins away from that direction has no exchange field. Symmetry lets the spins cant when they lie along some of these directions. The projected form leaves out the energy of that canting, which can exceed the whole anisotropy, and reverse its sign. Second variation in the multicollinear form, which includes canting but can also give an ion a false anisotropy, above all one of spin ½, would make the whole energy along b less that along [1 0 0.87] +0.0137 meV per magnetic atom, in place of +0.0157.", "The finest k-mesh has 384 points, with a smearing of 0.05 eV. The directions are compared by their free energies at that smearing. The PAW data and the cutoff, of 627 eV, are the defaults of the DFT code."]}, "run_times": {"this_property": ["r²SCAN single point (12 atoms, 48 k-points, spin-polarised): 22 s on 4 vCPUs (Intel Xeon).", "NumPy and SciPy, dipolar sum over the spin density: 9 s on 4 vCPUs (Intel Xeon).", "r²SCAN single point with force-theorem magnetic anisotropy, continued from the converged state, 2 runs (12 atoms, 48 k-points, 384-point k-mesh for the non-self-consistent bands, spin-polarised): 3.3 to 3.6 min each on 4 vCPUs (Intel Xeon).", "Together these used 30 vCPU-minutes."]}}